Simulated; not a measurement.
{"formula": "C7H14N4O3", "space_group": "P-1", "property": "relaxed structure and formation energy", "method": {"name": "r²SCAN+rVV10", "program": "dft", "known_error": "On molecular and organic crystals with hydrogen in our tests, none with a Hubbard U, it put 14 formation energies 0.1 eV per atom below their measured enthalpies, and made volumes 5% too small, on average. Its competing phases and elements may have used any of our builds. Put on one zero, their energies agreed within 0.13 meV per atom in nine of ten, but about one magnetic run in fifty ended in another state."}, "notes": ["The hull is built from a list of measured and predicted phases of these elements, in the same method. Most of those were relaxed by a learned potential and then loosely by DFT, which in a few left the potential's cell as it was.", "The formation energy leaves out zero-point energy, which matters with so much hydrogen, and in our tests those of compounds rich in N–H bonds lay 0.06 to 0.19 eV per atom below their measured enthalpies.", "The cohesive energy is relative to free atoms, and not to free molecules.", "An organic compound can lie far above the hull and still keep, since its bonds change only over high barriers.", "The groups are judged by their atoms' distances, and leave out bonds to metals.", "A label such as C1 counts that element's sites, in the structure's order.", "The formation energy is relative to graphite, H₂ molecules, O₂ molecules and N₂ molecules.", "Our list of phases has no other structure of this formula, so none was compared.", "In a crystal of molecules, the gap in r²SCAN+rVV10 was typically 35 to 45% narrower than by G₀W₀ in our tests."], "structure": {"cell": {"a": 7.887, "b": 8.231, "c": 8.585, "alpha": 103.66, "beta": 105.26, "gamma": 114.08}, "sites": [["C", "2i", 0.0054, 0.2235, 0.1803], ["C", "2i", 0.0475, 0.8412, 0.3614], ["C", "2i", 0.2268, 0.7454, 0.189], ["C", "2i", 0.2219, 0.8901, 0.309], ["C", "2i", 0.3866, 0.7973, 0.1393], ["C", "2i", 0.4101, 0.6624, 0.01], ["C", "2i", 0.4741, 0.8743, 0.6693], ["H", "2i", 0.0535, 0.1164, 0.7097], ["H", "2i", -0.04, 0.6871, 0.3302], ["H", "2i", 0.095, 0.6566, 0.6556], ["H", "2i", 0.1001, 0.9221, 0.501], ["H", "2i", 0.1566, 0.4937, 0.382], ["H", "2i", 0.1082, 0.5963, 0.1371], ["H", "2i", 0.1586, 0.1447, 0.0514], ["H", "2i", 0.2992, 0.382, 0.2102], ["H", "2i", 0.3913, 0.6907, 0.8902], ["H", "2i", 0.344, 0.9741, 0.8239], ["H", "2i", 0.3833, 0.4825, 0.5998], ["H", "2i", 0.404, 0.2973, 0.5472], ["H", "2i", 0.2971, 0.5138, -0.0233], ["H", "2i", 0.4388, 0.3194, 0.936], ["O", "2i", 0.1561, 0.9389, 0.8943], ["O", "2i", 0.3318, 0.7033, 0.6098], ["O", "2i", 0.4382, 0.41, 0.647], ["N", "2i", 0.0227, 0.3692, 0.3073], ["N", "2i", 0.1617, 0.2598, 0.1322], ["N", "2i", 0.3676, 0.075, 0.3785], ["N", "2i", 0.4677, 0.015, 0.7882]], "relaxed_in": "r²SCAN+rVV10", "before_relaxation": {"source": "a measured one from the Crystallography Open Database", "space_group": "P-1", "cell": {"a": 8.125, "b": 8.406, "c": 8.927, "alpha": 105.01, "beta": 103.86, "gamma": 114.38}, "sites": [["C", "2i", 0.0065, 0.2232, 0.1815], ["C", "2i", 0.0705, 0.866, 0.3625], ["C", "2i", 0.2398, 0.761, 0.1906], ["C", "2i", 0.2395, 0.9073, 0.3094], ["C", "2i", 0.3927, 0.806, 0.1418], ["C", "2i", 0.4131, 0.6679, 0.0149], ["C", "2i", 0.4613, 0.867, 0.6702], ["H", "2i", 0.0477, 0.185, 0.7341], ["H", "2i", 0.0557, 0.7746, 0.4117], ["H", "2i", 0.067, 0.65, 0.657], ["H", "2i", 0.0948, 0.9818, 0.444], ["H", "2i", 0.135, 0.465, 0.369], ["H", "2i", 0.1369, 0.6356, 0.1462], ["H", "2i", 0.151, 0.148, 0.062], ["H", "2i", 0.269, 0.352, 0.199], ["H", "2i", 0.3042, 0.6093, 0.9087], ["H", "2i", 0.361, 0.977, 0.825], ["H", "2i", 0.3953, 0.4751, 0.6082], ["H", "2i", 0.4041, 0.325, 0.555], ["H", "2i", 0.4147, 0.5713, 0.0527], ["H", "2i", 0.4664, 0.2658, 0.9983], ["O", "2i", 0.1517, 0.9327, 0.893], ["O", "2i", 0.3211, 0.7007, 0.6121], ["O", "2i", 0.443, 0.4153, 0.6488], ["N", "2i", 0.0268, 0.3687, 0.3059], ["N", "2i", 0.1593, 0.2546, 0.1367], ["N", "2i", 0.385, 0.0877, 0.3779], ["N", "2i", 0.4613, 0.0103, 0.7881]]}}, "values": {"formation_energy_eV_per_atom": -0.428, "energy_above_hull_meV_per_atom": 80, "cohesive_energy_eV_per_atom": 4.51, "band_gap_eV": 3.47, "gap_is_direct": false, "least_direct_gap_eV": 3.49, "density_g_per_cm3": 1.49, "volume_Å3_per_atom": 8.07, "magnetic_order": "none", "covalent_groups_of_non_metals_per_formula_unit": {"CH4N2O": 1, "C6H8N2O": 1, "H2O": 1}, "dimensions_of_bonding": 0, "is_polar": false, "nearest_neighbours_Å": {"H–O": 0.97, "H–N": 1.01, "C–H": 1.08, "C–O": 1.25, "C–N": 1.33}, "neighbours": {"C1 and C7": "1 O at 1.25 to 1.26 Å and 2 N at 1.34 to 1.38 Å", "C2 and C6": "3 H at 1.09 to 1.10 Å and 1 C at 1.48 to 1.49 Å", "C3": "1 H at 1.08 Å and 2 C at 1.37 and 1.40 Å (C–C–C 118°)", "C4 and C5": "1 N at 1.33 to 1.35 Å and 2 C at 1.37 to 1.49 Å", "H1, H2, H4, H6, H9, H13 and H14": "1 C at 1.08 to 1.10 Å", "H3, H5, H7 and H8": "1 N at 1.01 to 1.02 Å, facing 1 O at 1.87 to 1.94 Å (N–H···O 147 to 177°)", "H10": "1 N at 1.05 Å, facing 1 O at 1.69 Å (N–H···O 173°)", "H11": "1 O at 0.97 Å, facing 1 O at 2.01 Å (O–H···O 156°)", "H12": "1 O at 0.98 Å, facing 1 N at 1.91 Å (O–H···N 171°)", "O1 and O2": "1 C at 1.25 to 1.26 Å", "O3": "2 H at 0.97 and 0.98 Å (107° apart)", "N1 and N2": "2 H at 1.01 to 1.02 Å (118 to 119° apart) and 1 C at 1.34 to 1.35 Å", "N3": "2 C at 1.33 and 1.35 Å (119° apart)", "N4": "1 H at 1.05 Å and 2 C at 1.35 and 1.38 Å (C–N–C 123°)"}, "lowest_mixture_of_other_formulas": [{"formula": "NH4CH2O2N", "space_group": "Ibam", "share_of_atoms": 0.393, "formation_energy_eV_per_atom": -0.731, "structure_is_from": "the Materials Project"}, {"formula": "NH3·H2O", "space_group": "Pbca", "share_of_atoms": 0.25, "formation_energy_eV_per_atom": -0.675}, {"formula": "C", "share_of_atoms": 0.214}, {"formula": "NH3", "space_group": "P2_13", "share_of_atoms": 0.143, "formation_energy_eV_per_atom": -0.365, "structure_is_from": "the Materials Project"}], "energy_above_that_mixture_meV_per_atom": 80}, "measured": ["Measured at an unlisted temperature: a = 8.125 Å, b = 8.406 Å, c = 8.927 Å, α = 105.01°, β = 103.86° and γ = 114.38° (Wu et al., Acta Crystallographica E, 2008; COD 2219137). The relaxed volume is 8.3% smaller. In the measured cell, the relaxed fractional coordinates put every atom but H within 0.22 Å of its measured place, and every H within 0.87 Å. A measured place of H is often rough, above all where it was found with X-rays, which hardly see H and put it too near the atom that it is bonded to."], "notes_on_the_results": {"notes": ["DFT reaches this structure both by itself and after a learned potential has taken the relaxation's first steps. No distortion of lower symmetry was looked for, except any that an order of spins or orbitals brings, so the crystal may be unstable against one.", "Its volume ends 8% smaller than in the measured structure from which it began. The calculation leaves out thermal and zero-point expansion.", "The strongest bonds, judged by their lengths, form separate C₆H₈ON₂, CH₄ON₂ and H₂O groups, and the shortest contact between those is H–O at 1.69 Å. Between atoms other than H it is O–N at 2.73 Å.", "No moments survive from a start with parallel spins.", "The band gap is indirect, from the zone-boundary point k = (0, 0.5, −0.5) to the zone-boundary point k = (0, 0, 0.5). The least direct gap lies at the zone-boundary point k = (0, 0, 0.5). Here k is in the reciprocal axes of the conventional cell."]}, "run_times": {"relaxation_and_ground_state": ["The learned potential PET-MAD, first guess at the structure, which DFT may not use (56 atoms): 56 s on 4 vCPUs (AMD EPYC).", "r²SCAN+rVV10 single point, 2 runs (56 atoms, 3×3×3 k-mesh, spin-polarised): 11 to 16 s each on 16 vCPUs (AMD EPYC).", "r²SCAN+rVV10 relaxation, 5 runs (56 atoms): from 9 s (3×3×3 k-mesh, 2 steps) to 53 s (3×3×3 k-mesh, 15 steps) on 16 vCPUs (AMD EPYC), summing to 2.1 min.", "r²SCAN+rVV10 single point with band energies, 2 runs (56 atoms, 3×3×3 k-mesh): 9 s (bands at 22 k-points) and 17 s (bands at 69 k-points) on 16 vCPUs (AMD EPYC).", "Together these used 51 vCPU-minutes."]}}